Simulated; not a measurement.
{"formula": "SrInF5", "space_group": "C2/c", "property": "infrared spectrum", "method": {"name": "r²SCAN, from the harmonic vibrations at Γ and the Born charges", "program": "dft", "known_error": "In our tests of r²SCAN on 200 measured infrared and Raman lines of 41 crystals, half of the frequencies were within 1.6% and nine in ten within 7%, soft ones worst, but no intensity was compared with a measurement."}, "notes": ["By symmetry, the optical modes are 8Ag + 10Bg, seen in Raman spectra alone; and 10Au + 11Bu, seen in infrared spectra alone.", "Only a few kinds of bond are examined in naming a mode's motion, so it may also stretch others.", "The lines are at their harmonic, transverse frequencies. Stability away from Γ wasn't calculated. Intensities are areas, averaged over directions and for a mole of the formula as it's written. A relative one has the largest as 100, and is null where symmetry forbids the line. Brackets give the direction of the field that is absorbed. Only the main shares of the kinetic energy are given.", "The remaining notes are on the crystal's structure and ground state.", "The gap of a halide in r²SCAN is typically 25 to 35% too narrow, by our tests."], "values": {"infrared_active_lines": 21, "strongest_line_cm-1": 521, "its_intensity_km_per_mol": 401, "total_intensity_km_per_mol": 1537, "highest_polar_longitudinal_frequency_cm-1": 599, "lines": [{"frequency_cm-1": 42, "symmetry": "Bg", "relative_intensity": null, "raman_active": true, "kinetic_energy": "F 100%"}, {"frequency_cm-1": 43, "symmetry": "Bg", "relative_intensity": null, "raman_active": true, "kinetic_energy": "F 99%"}, {"frequency_cm-1": 56, "symmetry": "Ag", "relative_intensity": null, "raman_active": true, "kinetic_energy": "F 100%"}, {"frequency_cm-1": 75, "symmetry": "Bu (⊥ b)", "relative_intensity": 3, "raman_active": false, "kinetic_energy": "F 55%, In 24%, Sr 21%"}, {"frequency_cm-1": 90, "symmetry": "Bu (⊥ b)", "relative_intensity": 7, "raman_active": false, "kinetic_energy": "F 65%, Sr 19%, In 16%"}, {"frequency_cm-1": 95, "symmetry": "Au (∥ b)", "relative_intensity": 4, "raman_active": false, "kinetic_energy": "F 83%"}, {"frequency_cm-1": 117, "symmetry": "Ag", "relative_intensity": null, "raman_active": true, "kinetic_energy": "F 81%, Sr 19%"}, {"frequency_cm-1": 118, "symmetry": "Au (∥ b)", "relative_intensity": 22, "raman_active": false, "kinetic_energy": "F 82%, Sr 15%"}, {"frequency_cm-1": 125, "symmetry": "Ag", "relative_intensity": null, "raman_active": true, "kinetic_energy": "Sr 75%, F 25%"}, {"frequency_cm-1": 126, "symmetry": "Bu (⊥ b)", "relative_intensity": 10, "raman_active": false, "kinetic_energy": "F 45%, In 42%"}, {"frequency_cm-1": 128, "symmetry": "Au (∥ b)", "relative_intensity": 1, "raman_active": false, "kinetic_energy": "F 51%, In 48%"}, {"frequency_cm-1": 145, "symmetry": "Bu (⊥ b)", "relative_intensity": 0, "raman_active": false, "kinetic_energy": "F 88%"}, {"frequency_cm-1": 151, "symmetry": "Bg", "relative_intensity": null, "raman_active": true, "kinetic_energy": "Sr 96%"}, {"frequency_cm-1": 166, "symmetry": "Bg", "relative_intensity": null, "raman_active": true, "kinetic_energy": "Sr 85%"}, {"frequency_cm-1": 171, "symmetry": "Bu (⊥ b)", "relative_intensity": 18, "raman_active": false, "kinetic_energy": "F 56%, In 22%, Sr 21%"}, {"frequency_cm-1": 177, "symmetry": "Bu (⊥ b)", "relative_intensity": 20, "raman_active": false, "kinetic_energy": "F 66%, Sr 22%"}, {"frequency_cm-1": 181, "symmetry": "Ag", "relative_intensity": null, "raman_active": true, "kinetic_energy": "F 98%"}, {"frequency_cm-1": 186, "symmetry": "Au (∥ b)", "relative_intensity": 6, "raman_active": false, "kinetic_energy": "Sr 45%, F 32%, In 23%"}, {"frequency_cm-1": 188, "symmetry": "Au (∥ b)", "relative_intensity": 3, "raman_active": false, "kinetic_energy": "F 52%, In 46%"}, {"frequency_cm-1": 191, "symmetry": "Ag", "relative_intensity": null, "raman_active": true, "kinetic_energy": "F 99%"}, {"frequency_cm-1": 203, "symmetry": "Bg", "relative_intensity": null, "raman_active": true, "kinetic_energy": "F 88%"}, {"frequency_cm-1": 203, "symmetry": "Au (∥ b)", "relative_intensity": 1, "raman_active": false, "kinetic_energy": "In 52%, F 46%"}, {"frequency_cm-1": 216, "symmetry": "Bg", "relative_intensity": null, "raman_active": true, "kinetic_energy": "F 99%"}, {"frequency_cm-1": 217, "symmetry": "Bg", "relative_intensity": null, "raman_active": true, "kinetic_energy": "F 98%"}, {"frequency_cm-1": 219, "symmetry": "Bu (⊥ b)", "relative_intensity": 0, "raman_active": false, "kinetic_energy": "In 44%, F 29%, Sr 27%"}, {"frequency_cm-1": 223, "symmetry": "Bu (⊥ b)", "relative_intensity": 55, "raman_active": false, "kinetic_energy": "F 72%"}, {"frequency_cm-1": 238, "symmetry": "Au (∥ b)", "relative_intensity": 5, "raman_active": false, "kinetic_energy": "F 95%"}, {"frequency_cm-1": 266, "symmetry": "Ag", "relative_intensity": null, "raman_active": true, "kinetic_energy": "F 98%"}, {"frequency_cm-1": 304, "symmetry": "Au (∥ b)", "relative_intensity": 15, "raman_active": false, "kinetic_energy": "F 56%, In 43%"}, {"frequency_cm-1": 397, "symmetry": "Bg", "relative_intensity": null, "raman_active": true, "kinetic_energy": "F 100%", "motion": "stretches In–F"}, {"frequency_cm-1": 407, "symmetry": "Ag", "relative_intensity": null, "raman_active": true, "kinetic_energy": "F 100%", "motion": "stretches In–F"}, {"frequency_cm-1": 424, "symmetry": "Bu (⊥ b)", "relative_intensity": 20, "raman_active": false, "kinetic_energy": "F 84%, In 15%", "motion": "stretches In–F"}, {"frequency_cm-1": 426, "symmetry": "Bg", "relative_intensity": null, "raman_active": true, "kinetic_energy": "F 99%", "motion": "stretches In–F"}, {"frequency_cm-1": 435, "symmetry": "Au (∥ b)", "relative_intensity": 63, "raman_active": false, "kinetic_energy": "F 85%", "motion": "stretches In–F"}, {"frequency_cm-1": 481, "symmetry": "Bu (⊥ b)", "relative_intensity": 28, "raman_active": false, "kinetic_energy": "F 91%", "motion": "stretches In–F"}, {"frequency_cm-1": 521, "symmetry": "Bu (⊥ b)", "relative_intensity": 100, "raman_active": false, "kinetic_energy": "F 84%, In 15%", "motion": "stretches In–F"}, {"frequency_cm-1": 535, "symmetry": "Ag", "relative_intensity": null, "raman_active": true, "kinetic_energy": "F 100%", "motion": "stretches In–F"}, {"frequency_cm-1": 543, "symmetry": "Au (∥ b)", "relative_intensity": 2, "raman_active": false, "kinetic_energy": "F 85%", "motion": "stretches In–F"}, {"frequency_cm-1": 559, "symmetry": "Bg", "relative_intensity": null, "raman_active": true, "kinetic_energy": "F 99%", "motion": "stretches In–F"}]}, "structure": {"cell": {"a": 9.679, "b": 6.948, "c": 8.185, "beta": 115.09}, "sites": [["Sr", "4e", 0, 0.4575, 0.25], ["In", "4a", 0, 0, 0], ["F", "4e", 0, 0.0839, 0.25], ["F", "8f", 0.0089, 0.2977, 0.9716], ["F", "8f", 0.2307, 0.0175, 0.6183]], "relaxed_in": "r²SCAN", "starting_structure": "a calculated one from the Alexandria database"}, "ground_state": {"method": "r²SCAN", "program": "dft", "energy_above_hull_meV_per_atom": 47, "magnetic_order": "none"}, "notes_on_the_results": {"notes": ["The Born charges, as means over directions and each element's atoms, are 2.45 for Sr, 3.08 for In and −1.11 for F. A line's dipole needn't follow from the mean Born charges, since their principal values run from −1.79 to −0.63 for F."]}, "run_times": {"this_property": ["r²SCAN DFPT Γ-point phonons, permittivity and Born charges with their ground state (14 atoms, 45 k-points, further k-points of its own for the field's response): 28 s on 16 vCPUs (AMD EPYC)."]}}